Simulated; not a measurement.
{"formula": "LaNi2P2", "space_group": "P4/nmm", "property": "orbital make-up of the electronic states", "method": {"name": "r²SCAN, with Löwdin's projections of the states", "program": "our DFT code", "known_error": "In our tests on 61 crystals, our DFT code and VASP agreed within 0.05 eV on a centre and 1 point on a share nine times in ten, but another choice of orbitals often changes a share by 10 to 60% of itself, and typically moves a centre by 0.1 eV, or by 0.3 for an early metal's d and 0.7 for a metal's p."}, "notes": ["Our DFT code projects the states on free atoms' orbitals, made orthogonal by Löwdin's method, and our own script averages over energy, so counts and shares are approximate.", "A shell's centre is the mean energy of the middle 80% of its filled states, over all its element's atoms, and its marks are the means around their 10% and 90% points. Its count includes its share of the bonds, so a formally empty shell has one too.", "Energies are from the Fermi level, and states are counted down to −12 eV, or −17 for La 5d and P 3p. A shell may have gaps between its marks, so its centre is a mean and needn't be a level. Weight in a distant band can pull a mark far out, and the centre too.", "Densities of states are of both spins, and are converged to about 5%, except beside narrow peaks and in dips. Those at the Fermi level are averaged over about 0.1 eV, so beside a steep edge they take in its tail.", "The rest of the states lies in shells that aren't named, such as most elements' outer s, or in no orbital, as between the atoms. Most metals' empty p shells aren't projected on, so their neighbours' counts and shares take in part of that weight.", "The d shell of La is wide enough to take in part of the neighbours' states, so its weight in the filled states and at the Fermi level can be too high.", "The f shell of La is empty in the free atom, so its count is mixed in from other states, and its weight in the filled states and at the Fermi level depends much on the projection."], "values": {"filled_shells": {"La 5d": {"electrons_per_atom": 2.4, "centre_eV": null, "lower_mark_eV": null, "upper_mark_eV": -0.6}, "La 4f": {"electrons_per_atom": 0.2, "centre_eV": -2.23, "lower_mark_eV": -6.1, "upper_mark_eV": -0.3}, "Ni 3d": {"electrons_per_atom": 8.8, "centre_eV": -2.31, "lower_mark_eV": -4.3, "upper_mark_eV": -0.9}, "P 3p": {"electrons_per_atom": 3.7, "centre_eV": -4.28, "lower_mark_eV": -6.9, "upper_mark_eV": -1.2}}, "states_at_the_fermi_level_per_eV_per_atom": 0.4, "mean_states_per_eV_per_atom_in_ranges_from_the_fermi_level": {"−1.5 to 0 eV": 0.7, "−0.3 to 0 eV": 0.52, "0 to 0.3 eV": 0.36, "0 to 1.5 eV": 0.31}, "shares_at_the_fermi_level_percent": {"Ni 3d": 51, "P 3p": 25, "La 5d": 13, "La 4f": 4, "the rest": 7}, "states_at_the_fermi_level_per_eV_per_atom_of_its_element": {"La 5d": 0.26, "La 4f": 0.071, "Ni 3d": 0.52, "P 3p": 0.25}}, "structure": {"origin_choice": 2, "cell": {"a": 4.093, "c": 9.209}, "sites": [["La", "2c", 0.25, 0.25, 0.2507], ["Ni", "2a", 0.75, 0.25, 0], ["Ni", "2c", 0.25, 0.25, 0.6098], ["P", "2b", 0.75, 0.25, 0.5], ["P", "2c", 0.25, 0.25, 0.8737]], "relaxed_in": "r²SCAN", "starting_structure": "a calculated one from the Alexandria database"}, "ground_state": {"method": "r²SCAN", "program": "our DFT code", "energy_above_hull_meV_per_atom": 9, "magnetic_order": "none"}, "notes_on_the_results": {"notes": ["Part of La 5d lies far down, among the s bands, which pull its lower mark down to −10.3 eV, and can pull its centre too, which comes out at −3.55 eV, so neither is given as a value.", "Within 1.5 eV of the Fermi level the density of states, per eV and atom and averaged over about 0.1 eV, is highest (1.31) at the lower end of that range. Within 1.5 eV of the Fermi level it is lowest (0.22) at +1.10 eV."]}, "run_times": {"this_property": ["Our DFT code, r²SCAN single point with density of states (10 atoms, 324 k-points, 1,792-point k-mesh for the density of states): 28 s on 16 vCPUs (Intel Xeon)."]}}